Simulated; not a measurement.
{"formula": "Pd2VO6", "space_group": "P4_2/mnm", "property": "band gap", "method": {"name": "HSE06, without phonons or spin–orbit coupling", "program": "dft", "known_error": "In our tests on seven magnetic oxides of Ti or V, HSE06's gap was 0.9 to 2.2 eV wider than the measured one."}, "notes": ["Whether the gap is direct is judged in the zone of the magnetic cell, which is twice as large as the crystal's primitive cell and folds its bands.", "HSE06 can hold up moments and open a false gap in a compound that is really a metal, as many with one d electron or a mixed valence are.", "The remaining notes are on the crystal's structure and ground state.", "r²SCAN can choose the wrong magnetic order, or give one to a crystal that really has none."], "values": {"band_gap_eV": 1.25, "gap_type": "indirect", "least_direct_gap_eV": 1.42, "sizes_of_the_largest_moments_within_atomic_spheres_μB": {"V": 0.75}}, "structure": {"cell": {"a": 4.522, "c": 9.105}, "sites": [["Pd", "4e", 0, 0, 0.3327], ["V", "2a", 0, 0, 0], ["O", "4f", 0.2994, 0.2994, 0], ["O", "8j", 0.3108, 0.3108, 0.3409]], "relaxed_in": "r²SCAN", "starting_structure": "a calculated one from the Alexandria database"}, "ground_state": {"method": "r²SCAN", "program": "dft", "energy_above_hull_meV_per_atom": 48, "band_gap_eV": 0.08, "magnetic_order": "antiferromagnetic"}, "run_times": {"this_property": ["HSE06 single point with band energies, 2 runs (36 atoms, 45 k-points, spin-polarised): 73 s (bands at 7 k-points) and 2.8 min (bands at 15 k-points) on 32 vCPUs."]}}